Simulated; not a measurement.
{"compound": "W(C12H21N2)2(NtBu)O", "formula": "C28H51N5OW", "g_per_mol": 657.6, "ligands_with_charges_guessed_from_their_bond_lengths": {"C12H21N2": "Cc1c(C(C)(C)C)n[n-]c1C(C)(C)C, bound by 2 N in the start", "NtBu": "CC(C)(C)[N-2], bound by 1 N in the start", "O": "[O-2], bound by 1 O in the start"}, "crystal": "This packing is hypothetical. The start is the measured structure of Mo(C12H21N2)2(NtBu)O (at 100 K, T. Arumuganathan et al., 2012, doi:10.1021/ic201308g; COD 4327735), with its Mo replaced by W. A real crystal of the compound, if there is one, may pack or join in another way, which would probably make it less volatile. As it's used here, it's in P-1 and is made of molecules, with 4 C28H51N5OW in a primitive cell.", "method": "Plane-wave PAW DFT in VASP 6.6.1, at 520 eV, without spin–orbit coupling. rev-vdW-DF2 relaxed the crystal, with its cell and in its starting symmetry unless a mode at Γ proved clearly unstable, and the free molecule. r²SCAN-D4, r²SCAN+rVV10 and, in all but the dearest crystals, PBE0-D4 are single points on those structures. The compound is taken to stay this crystal and to evaporate whole: melting, other crystal forms, the loss of a ligand and decomposition weren't calculated, so a value doesn't show that it can be sublimed. Each molecule is in a cube that keeps it over 9 Å from its images, with a dipole correction. The crystal's k-mesh is 2×1×1 for its energies, in a primitive cell of 11.7×15.3×17.7 Å, and repeats over at least 10.5 Å for its relaxation. PBE0's exact exchange is cut off at 7 Å in both phases. No larger or smaller molecule was tried in the vapour. Its vibrations weren't calculated, so it has no vapour pressure, and the crystal's stability is untested.", "known_errors": ["In a check against measurements, rev-vdW-DF2 met our marks for enthalpies and temperatures, but missed our mark for changes between like compounds. They're mostly halides, carbonyls, cyclopentadienyls and β-diketonates, with no amide or alkoxide. Some vibrations, single points and gases' shapes were redone after its first scores.", "On 69 measured crystals the enthalpy's mean error was 13% in rev-vdW-DF2, 13% in r²SCAN-D4, 19% in r²SCAN+rVV10 and 11% in PBE0-D4, with biases of +8%, +3%, +17% and +3%. Part of that is the measurements', as two of one compound differ by 13% on average, in the 39 that have several. In rev-vdW-DF2 the change between 92 like pairs was off by 14 kJ/mol (81% of its mean size), with the right sign in 40 of the 53 changes of 10 kJ/mol or more.", "On 29, the kelvins at which a measured pressure is reached were off by 8%, 12%, 8% and 12%, in that order of methods, and the pressures by a mean 1.0, 1.6, 1.0 and 1.7 powers of ten. For the 16 metal-organics, hypothetical packings included, log10 of the calculated pressure over the measured one averaged +1.2, +1.9, +0.1 and +2.4, and 9 M(acac)3's entropies of sublimation were 12 to 20% too high, which r²SCAN+rVV10's high enthalpies offset.", "Hypothetical packings were off by 24% in 25 enthalpies and 15% in 6 temperatures, in rev-vdW-DF2. The worst temperature, ZrBr4's, was off by -44%.", "A second DFT program, our DFT code, repeated 44 early crystals' static energies on the same structures. It differed by a mean 1.5% in r²SCAN+rVV10, but was always lower in rev-vdW-DF2: by 4 to 7% for compounds with carbon, and by up to 18% for halides.", "In small crystals, 680 eV (six tested) or finer grids (five) moved the static energies by 0.6% at most. Another 3 Å on the least vacuum and the mesh's least repeat (eleven) moved them by up to 0.3%, or 2% in SbI3. A larger cell for the vibrations moved six crystals' entropies by up to 1.6%, and their lowest optical modes by up to 7%, but in 39 whose first cell had forces of over 0.04 eV/Å it moved the entropy by up to 6%, and in 17 of those a low mode by 10 to 58%. ", "For a random 30 early molecules of over 35 atoms, a longer search of the gas's shapes, from another seed, gained at most 0.6 kJ/mol (0.3% of the static energy). "], "spin": {"net_unpaired_electrons": "0", "about": "No other spin of the crystal's own molecule was calculated."}, "sublimation": [{"change": "W(C12H21N2)2(NtBu)O, crystal → W(C12H21N2)2(NtBu)O, gas", "static_energy_kJ_per_mol": {"rev-vdW-DF2": 165.2, "r²SCAN-D4": 144.9, "r²SCAN+rVV10": 170.5, "PBE0-D4": 136.9, "range": "33.6 kJ/mol, 22% of their mean size"}, "enthalpy_at_298_K_kJ_per_mol_guessed_as_2RT_less": {"rev-vdW-DF2": 160.2, "r²SCAN-D4": 139.9, "r²SCAN+rVV10": 165.6, "PBE0-D4": 131.9, "range": "33.7 kJ/mol, 23% of their mean size"}}], "parts_of_the_first_static_energy_kJ_per_mol": {"parting_the_rigid_molecules_in_rev-vdW-DF2": 174.9, "their_relaxing_in_the_gas_in_rev-vdW-DF2": -9.8, "the_D4_term_of_r²SCAN-D4": 105.3, "the_D4_term_of_PBE0-D4": 162.4}, "in_rev-vdW-DF2": {"mean_bonds_Å": {"relaxed_crystal": {"W–O": 1.748, "W–N": 2.079}, "gas": {"W–O": 1.741, "W–N": 2.078}}, "crystal": {"density_g_per_cm3": 1.444, "short_contacts_between_molecules_Å": {"C···H": 2.7, "O···H": 2.43, "C···C": 3.3}, "space_group": "P-1", "hall_symbol": "-P 1", "cell_Å_and_degrees": [11.719, 15.276, 17.725, 103.862, 90.622, 100.49], "fractional_sites": "W 0.4894 0.6311 0.8162; W 0.9278 0.3699 0.6845; O 0.3849 0.5851 0.8730; O 0.8430 0.4147 0.6270; N 0.5187 0.5339 0.7483; N 0.4148 0.7042 0.7528; N 0.4040 0.7587 0.8251; N 0.6354 0.6787 0.8919; N 0.6547 0.7303 0.8384; N 0.0054 0.4677 0.7518; N 0.8204 0.2985 0.7490; N 0.7843 0.2427 0.6766; N 0.0496 0.3224 0.6095; N 0.0428 0.2691 0.6618; C 0.3437 0.8235 0.7345; C 0.7835 0.7935 0.9397; C 0.3800 0.7422 0.6962; C 0.3608 0.8306 0.8158; C 0.7116 0.7149 0.9543; C 0.7431 0.8007 0.8660; C 0.2977 0.8902 0.6982; C 0.8839 0.8552 0.9909; C 0.5498 0.4175 0.6329; C 0.3651 0.3988 0.7052; C 0.5562 0.3913 0.7675; C 0.4357 0.6115 0.5977; C 0.2674 0.6771 0.5665; C 0.4717 0.7698 0.5762; C 0.3872 0.8836 0.9602; C 0.1975 0.8805 0.8916; C 0.3730 0.9986 0.8830; C 0.6203 0.5815 0.0058; C 0.6740 0.7377 0.0955; C 0.8299 0.6509 0.0391; C 0.7159 0.8386 0.7385; C 0.7510 0.9638 0.8606; C 0.9127 0.8828 0.8081; C 0.4971 0.4361 0.7128; C 0.3879 0.7006 0.6101; C 0.3306 0.8985 0.8868; C 0.7095 0.6718 0.0230; C 0.7811 0.8707 0.8190; C 0.6817 0.1856 0.7661; C 0.1405 0.2071 0.5614; C 0.7607 0.2649 0.8049; C 0.7010 0.1743 0.6853; C 0.1077 0.2867 0.5475; C 0.0953 0.1979 0.6337; C 0.5902 0.1288 0.8019; C 0.2132 0.1476 0.5117; C 0.0947 0.5837 0.8674; C 0.1140 0.6089 0.7325; C 0.9200 0.6044 0.7931; C 0.8758 0.3973 0.9046; C 0.6794 0.3249 0.9348; C 0.8447 0.2378 0.9240; C 0.7046 0.1200 0.5414; C 0.5148 0.1112 0.6067; C 0.6510 0.0055 0.6208; C 0.0791 0.4200 0.4955; C 0.0601 0.2643 0.4056; C 0.2568 0.3527 0.4655; C 0.0391 0.1503 0.7556; C 0.0301 0.0314 0.6301; C 0.2242 0.1176 0.6954; C 0.0329 0.5655 0.7868; C 0.7889 0.3062 0.8912; C 0.6432 0.1029 0.6142; C 0.1263 0.3304 0.4792; C 0.0976 0.1249 0.6782; H 0.3609 0.9552 0.7054; H 0.2176 0.9081 0.7248; H 0.2764 0.8627 0.6356; H 0.8959 0.9259 0.9838; H 0.9666 0.8312 0.9775; H 0.8712 0.8588 0.0529; H 0.5071 0.4479 0.5926; H 0.5373 0.3427 0.6079; H 0.6438 0.4454 0.6379; H 0.3274 0.4131 0.7625; H 0.3472 0.3240 0.6798; H 0.3208 0.4309 0.6668; H 0.6502 0.4197 0.7752; H 0.5446 0.3165 0.7429; H 0.5182 0.4040 0.8247; H 0.5227 0.6227 0.6264; H 0.4412 0.5828 0.5349; H 0.3779 0.5601 0.6210; H 0.2080 0.6266 0.5897; H 0.2745 0.6469 0.5040; H 0.2268 0.7375 0.5713; H 0.4410 0.8349 0.5823; H 0.4799 0.7404 0.5138; H 0.5586 0.7853 0.6059; H 0.3569 0.8133 0.9664; H 0.4826 0.8945 0.9580; H 0.3654 0.9326 0.0119; H 0.1539 0.8900 0.8395; H 0.1725 0.9287 0.9429; H 0.1647 0.8099 0.8966; H 0.4678 0.0130 0.8784; H 0.3523 0.0456 0.9366; H 0.3318 0.0151 0.8334; H 0.6218 0.5488 0.0548; H 0.5317 0.5927 0.9962; H 0.6409 0.5329 0.9532; H 0.7362 0.8034 0.1126; H 0.6696 0.7055 0.1451; H 0.5877 0.7527 0.0846; H 0.8267 0.6178 0.0882; H 0.8977 0.7132 0.0539; H 0.8560 0.6034 0.9879; H 0.7309 0.7705 0.7072; H 0.7465 0.8882 0.7036; H 0.6215 0.8342 0.7436; H 0.6567 0.9563 0.8681; H 0.7966 0.9916 0.9185; H 0.7763 0.0146 0.8258; H 0.9636 0.9095 0.8640; H 0.9378 0.9320 0.7720; H 0.9369 0.8171 0.7787; H 0.5085 0.1559 0.8062; H 0.6175 0.1279 0.8611; H 0.5689 0.0571 0.7680; H 0.3070 0.1727 0.5279; H 0.2009 0.1458 0.4497; H 0.1926 0.0763 0.5170; H 0.1735 0.5534 0.8636; H 0.0363 0.5553 0.9074; H 0.1216 0.6583 0.8919; H 0.0693 0.5963 0.6748; H 0.1932 0.5790 0.7257; H 0.1402 0.6837 0.7566; H 0.8602 0.5735 0.8312; H 0.8749 0.5902 0.7353; H 0.9398 0.6793 0.8180; H 0.8395 0.4474 0.8808; H 0.9580 0.3886 0.8769; H 0.8949 0.4263 0.9675; H 0.6139 0.2621 0.9300; H 0.6387 0.3734 0.9118; H 0.7023 0.3556 0.9972; H 0.9220 0.2227 0.8924; H 0.7840 0.1724 0.9192; H 0.8717 0.2676 0.9860; H 0.7967 0.1135 0.5449; H 0.7025 0.1893 0.5346; H 0.6614 0.0693 0.4891; H 0.5075 0.1802 0.6006; H 0.4684 0.0993 0.6580; H 0.4704 0.0603 0.5549; H 0.7421 0.0003 0.6311; H 0.6011 0.9853 0.6682; H 0.6163 0.9549 0.5664; H 0.1223 0.4687 0.5488; H 0.0961 0.4529 0.4468; H 0.9851 0.4077 0.5034; H 0.0913 0.1989 0.3893; H 0.0716 0.2966 0.3561; H 0.9664 0.2488 0.4145; H 0.2962 0.2911 0.4516; H 0.3048 0.4007 0.5174; H 0.2691 0.3860 0.4165; H 0.0831 0.2175 0.7916; H 0.0429 0.0979 0.7885; H 0.9471 0.1536 0.7458; H 0.0672 0.0085 0.5736; H 0.9387 0.0355 0.6188; H 0.0314 0.9780 0.6623; H 0.2754 0.1849 0.7263; H 0.2670 0.0925 0.6417; H 0.2261 0.0694 0.7325"}, "gas": {"W(C12H21N2)2(NtBu)O": {"search": "The learned potential OrbMol-v2 relaxed 56 shaken starts, with any groups turned, and no other isomer tried. DFT relaxed the shape that it has in the crystal's start, and the potential's lowest. The second ended lower, by 1.2 kJ/mol.", "ligand_atoms_at_bonding_distance": "W has 5 N and 1 O", "dipole_D": 3.38, "structure_Å": "W -0.682 -0.845 -0.140; O -0.701 -2.436 0.570; N -2.021 -0.833 -1.292; N -1.090 0.482 1.368; N 0.208 0.183 1.699; N 1.001 -0.891 -1.333; N 0.779 0.452 -1.198; C -0.496 1.875 2.997; C 2.871 0.147 -1.943; C -1.543 1.516 2.130; C 0.593 1.014 2.669; C 2.264 -1.116 -1.768; C 1.898 1.104 -1.541; C -0.506 2.949 4.045; C 4.260 0.427 -2.435; C -3.959 -2.296 -1.166; C -2.502 -2.171 -3.221; C -3.980 -0.222 -2.616; C -3.649 1.453 0.772; C -3.770 1.760 3.244; C -2.872 3.604 1.758; C 1.908 0.271 4.654; C 2.665 2.280 3.328; C 2.844 -0.015 2.348; C 4.076 -2.733 -1.180; C 3.053 -2.743 -3.497; C 1.745 -3.557 -1.534; C 0.730 3.140 -0.694; C 3.226 3.120 -0.831; C 1.844 3.167 -2.939; C -3.119 -1.368 -2.060; C -2.943 2.080 1.982; C 1.991 0.897 3.247; C 2.784 -2.522 -1.994; C 1.933 2.619 -1.500; H -0.077 3.895 3.671; H 0.081 2.654 4.926; H -1.522 3.169 4.394; H 4.962 0.618 -1.605; H 4.285 1.311 -3.090; H 4.664 -0.413 -3.014; H -3.325 -3.082 -0.731; H -4.764 -2.768 -1.750; H -4.416 -1.725 -0.342; H -3.297 -2.583 -3.862; H -1.897 -3.003 -2.828; H -1.854 -1.525 -3.832; H -4.427 0.361 -1.799; H -4.793 -0.623 -3.242; H -3.365 0.454 -3.230; H -3.099 1.647 -0.161; H -4.659 1.883 0.676; H -3.749 0.363 0.883; H -3.331 2.197 4.153; H -3.840 0.671 3.392; H -4.791 2.160 3.135; H -2.279 3.834 0.858; H -2.419 4.132 2.608; H -3.887 4.006 1.613; H 1.304 0.884 5.341; H 1.453 -0.731 4.603; H 2.917 0.172 5.086; H 2.159 2.950 4.037; H 2.675 2.773 2.344; H 3.708 2.165 3.664; H 2.413 -1.025 2.281; H 3.861 -0.095 2.765; H 2.917 0.385 1.324; H 3.884 -2.582 -0.106; H 4.443 -3.763 -1.322; H 4.878 -2.044 -1.483; H 2.127 -2.608 -4.077; H 3.416 -3.770 -3.664; H 3.807 -2.050 -3.896; H 1.506 -3.455 -0.466; H 2.142 -4.570 -1.707; H 0.804 -3.459 -2.097; H -0.222 2.825 -1.147; H 0.753 4.242 -0.667; H 0.749 2.766 0.343; H 3.350 2.677 0.169; H 4.121 2.881 -1.422; H 3.185 4.216 -0.717; H 2.682 2.817 -3.561; H 1.865 4.269 -2.929; H 0.907 2.843 -3.418"}}}, "run_times": ["r²SCAN single point on a molecule, to choose its spin, in VASP (86 atoms): 126 s on 32 vCPUs (Intel Xeon).", "rev-vdW-DF2 relaxation of a crystal and its cell in VASP (344 atoms): 4,125 s on 32 vCPUs (Intel Xeon).", "single points on a crystal, up to r²SCAN+rVV10, in VASP (344 atoms): 1,706 s on 32 vCPUs (AMD EPYC).", "single points on a crystal, up to PBE0, in VASP (344 atoms): 6,229 s on 32 vCPUs (Intel Xeon).", "rev-vdW-DF2 single point on a molecule in its crystal's shape, in VASP, 2 runs (86 atoms): 152 to 177 s each on 32 vCPUs (AMD EPYC, Intel Xeon).", "a search of a molecule's shapes, with the learned potential OrbMol-v2 (86 atoms): 512 s on 8 vCPUs (AMD EPYC).", "rev-vdW-DF2 relaxation of a molecule in VASP, 2 runs (86 atoms): 1,534 to 2,984 s each on 32 vCPUs (AMD EPYC).", "single points on a molecule, up to r²SCAN+rVV10, in VASP (86 atoms): 647 s on 32 vCPUs (AMD EPYC).", "single points on a molecule, up to PBE0, in VASP (86 atoms): 478 s on 32 vCPUs (AMD EPYC)."]}